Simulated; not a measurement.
{"formula": "LiFeMo2O8", "space_group": "P-1", "property": "magnetic ground state among collinear orders", "method": {"name": "r²SCAN+U (U = 2.5 eV on Fe and 2.7 eV on Mo)", "program": "dft", "known_error": "On oxides and halides with a U in our tests, it told rightly whether a magnet has a net moment or is an antiferromagnet in 158 of 184, missed measured ordered moments by 0.3 μB on average, and gave an order to 10 of 11 that really have none. Its competing phases and elements may have used one too. Put on one zero, their energies agreed within 0.13 meV per atom in nine of ten, but about one magnetic run in fifty ended in another state."}, "notes": ["The moments are spins alone, and a site's is that within a sphere whose radius is about 0.4 of its atom's shortest bond.", "A label such as O2 counts that element's sites, in the structure's order.", "In our tests on oxides, the gap in r²SCAN with a U missed measured ones by 0.5 eV on average, and was about as often too wide as too narrow."], "caution": "Some of these results are doubtful; see the notes after them.", "values": {"magnetic_order": "antiferromagnetic", "kind_of_order_is_decided_in_this_method": true, "net_moment_μB_per_formula_unit": 0.0, "site_moments_μB": {"Fe": [3.99, -3.99], "O2": [0.07, -0.07], "O3": [0.06, -0.06], "O6": [0.06, -0.06], "O8": [0.08, -0.08]}, "list_of_orders": [{"order": "the ground state's order (spins opposed in all of the Fe–Fe pairs at 3.11 Å, all at 5.55 Å, all at 5.64 Å and none at 5.87 Å)", "energy_meV_per_magnetic_atom": -6.9}, {"order": "spins opposed in all of the Fe–Fe pairs at 3.11 Å, none at 5.55 Å, all at 5.64 Å and none at 5.87 Å", "energy_meV_per_magnetic_atom": -6.3}, {"order": "spins opposed in all of the Fe–Fe pairs at 3.11 Å, all at 5.55 Å, none at 5.64 Å and none at 5.87 Å", "energy_meV_per_magnetic_atom": -6.2}, {"order": "spins opposed in all of the Fe–Fe pairs at 3.11 Å, all at 5.55 Å, all at 5.64 Å and all at 5.87 Å", "energy_meV_per_magnetic_atom": -5.3}, {"order": "parallel spins", "energy_meV_per_magnetic_atom": 0}]}, "structure": {"cell": {"a": 6.767, "b": 7.135, "c": 7.37, "alpha": 91.01, "beta": 110.18, "gamma": 105.06}, "sites": [["Li", "2i", 0.2259, 0.0505, 0.2522], ["Fe", "2i", 0.4021, 0.6015, 0.8172], ["Mo", "2i", 0.1774, 0.5349, 0.2828], ["Mo", "2i", 0.3329, 0.0772, 0.7852], ["O", "2i", 0.0938, 0.9854, 0.8278], ["O", "2i", 0.1113, 0.5492, 0.8479], ["O", "2i", 0.235, 0.542, 0.5361], ["O", "2i", 0.2562, 0.0778, 0.5383], ["O", "2i", 0.2814, 0.7729, 0.2401], ["O", "2i", 0.3121, 0.3689, 0.2288], ["O", "2i", 0.4247, 0.3397, 0.8886], ["O", "2i", 0.4827, 0.8885, 0.8448]], "relaxed_in": "r²SCAN+U (U = 2.5 eV on Fe and 2.7 eV on Mo)", "starting_structure": "a measured one from the Crystallography Open Database"}, "ground_state": {"method": "r²SCAN+U", "program": "dft", "energy_above_hull_meV_per_atom": 0}, "notes_on_the_results": {"notes": ["By their coarse meshes of k-points, the list's energies can be several meV off.", "Spins are opposed in all of the Fe–Fe pairs at 3.13 Å. The spins form alternating (0 1 −2) layers, 3.2 Å apart.", "This is the lowest state found from 17 collinear starts. The list's distances and energies, per Fe, are from rougher runs with fewer k-points, on the structure relaxed from parallel spins. With the two compared states relaxed and with the full k-points, this state lies 7.7 meV per Fe below parallel spins. The list leaves out further states, from −5.2 up."]}}